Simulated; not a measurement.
{"formula": "Zr2RhPt9", "space_group": "P4/mmm", "property": "magnetic ground state among collinear orders", "method": {"name": "r²SCAN", "program": "dft", "known_error": "On metals with no moment on V to Ni or in an f shell in our tests, it told rightly whether a magnet has a net moment or is an antiferromagnet in 4 of 7, gave moments to 7 of 18 that have no magnetic order, and made weak magnets' moments several times too large. Its competing phases and elements may have used any of our builds. Put on one zero, their energies agreed within 0.13 meV per atom in nine of ten, but about one magnetic run in fifty ended in another state."}, "notes": ["The moments are spins alone, and a site's is that within a sphere whose radius is about 0.4 of its atom's shortest bond.", "The values with spin–orbit coupling rest on a further run, with no atom moved and the spins started along c. All the others leave it out.", "The magnetic orders were compared without spin–orbit coupling, which is strong on Rh, and can change which is lowest.", "r²SCAN can give a metal moments that are too large, or that the real one lacks, and can choose the wrong order."], "caution": "Some of these results are doubtful; see the notes after them.", "values": {"magnetic_order": "antiferromagnetic", "kind_of_order_is_decided_in_this_method": true, "net_moment_μB_per_formula_unit": 0.0, "site_moments_μB": {"Rh": [1.15, -1.15]}, "with_spin_orbit": {"sizes_of_spin_moments_μB": {"Rh": 1.0}}, "without_it_on_the_same_k_points": {"sizes_of_spin_moments_μB": {"Rh": 1.16}}, "list_of_orders": [{"order": "the ground state's order (spins opposed in half of the Rh–Rh pairs at 3.98 Å and all at 12.00 Å)", "energy_meV_per_magnetic_atom": -27}, {"order": "spins opposed in half of the Rh–Rh pairs at 3.98 Å and none at 12.00 Å", "energy_meV_per_magnetic_atom": -27}, {"order": "spins opposed in none of the Rh–Rh pairs at 3.98 Å and all at 12.00 Å (0.8 μB on Rh)", "energy_meV_per_magnetic_atom": -4.4}, {"order": "parallel spins (0.8 μB on Rh)", "energy_meV_per_magnetic_atom": 0}, {"order": "spins opposed in all of the Rh–Rh pairs at 3.98 Å and all at 12.00 Å (0.5 μB on Rh)", "energy_meV_per_magnetic_atom": 18.2}]}, "structure": {"cell": {"a": 3.987, "c": 11.986}, "sites": [["Zr", "2g", 0, 0, 0.328], ["Rh", "1a", 0, 0, 0], ["Pt", "1c", 0.5, 0.5, 0], ["Pt", "2e", 0, 0.5, 0.5], ["Pt", "2h", 0.5, 0.5, 0.3325], ["Pt", "4i", 0, 0.5, 0.165]], "relaxed_in": "r²SCAN", "starting_structure": "a calculated one from the Alexandria database"}, "ground_state": {"method": "r²SCAN", "program": "dft", "energy_above_hull_meV_per_atom": 45}, "notes_on_the_results": {"notes": ["By their coarse meshes of k-points, the list's energies can be several meV off.", "Spins are opposed in half of the Rh–Rh pairs at 3.99 Å and in all at 5.64 Å. The spins form alternating (101) layers, 3.8 Å apart.", "This is the lowest state found from seven collinear starts. The list's distances and energies, per Rh, are from rougher runs with fewer k-points, on the structure relaxed from parallel spins. With the two compared states relaxed and with the full k-points, this state lies 22 meV per Rh below parallel spins. The list leaves out further states, from +19.3 up."]}}